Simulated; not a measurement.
{"formula": "CuNbS3", "space_group": "Pnma", "property": "point defect", "of": {"defect": "interstitial Cu"}, "method": {"name": "DD-RSH-CAM supercell at one k-point, with the atoms held where r²SCAN left them after a search in PBEsol, and corrected for its size", "program": "VASP 6.6.1, with our DFT code for the band gap and the permittivities, and pydefect 0.10.1 for the correction"}, "notes": ["Charges from +3 to −1 were calculated, in a supercell of 60 atoms whose images lie 9.5 Å apart. There, at one mean-value k-point, away from Γ, VASP relaxed nine defect structures with PBEsol, and then, with r²SCAN, the best at each charge that the defect held. A relaxation stops, often at its first step in the second functional, once it is predicted to gain under 4 meV more in the first or 8 meV in the second, and that gain is counted. One that runs out of steps may have up to 50 meV left. The size correction (after Kumagai and Oba) uses a static permittivity of 9 to 55 by axis, from our DFT code's perturbation theory with r²SCAN. That functional gives this crystal a direct gap of only 0.54 eV, so the permittivity is a rough one, from a coarse k-mesh that avoids the points of high symmetry.", "Where Cu has a partly filled d or f shell, its levels are less sure, since its structures and spins come from semilocal functionals, and a hybrid too can misplace such a shell.", "Each charge's spin was chosen at a k-point that splits degenerate levels, and in PBEsol unless another came close there, so a higher one may be the true one. Only its likeliest places were calculated, so a lower one may have been missed. Only the nearest neighbours are listed, so longer bonds may be left out.", "The remaining notes are on the crystal's structure and ground state.", "r²SCAN puts Cu's and Ag's filled d levels too high, so such a compound's gap is typically 0.6 to 1.1 eV too narrow, and can close."], "caution": "Some of these results are doubtful; see the notes after them.", "values": {"host_band_gap_eV": 1.02, "stable_charges": [1, 0], "transition_levels": [{"charges": "+1/0", "above_valence_band_eV": null, "below_conduction_band_eV": null}]}, "structure": {"cell": {"a": 9.542, "b": 3.512, "c": 11.926}, "sites": [["Cu", "4c", 0.2287, 0.25, 0.2132], ["Nb", "4c", 0.3944, 0.25, 0.8657], ["S", "4c", 0.277, 0.25, 0.3988], ["S", "4c", 0.4182, 0.25, 0.0986], ["S", "4c", 0.4157, 0.25, 0.6748]], "relaxed_in": "r²SCAN", "starting_structure": "a calculated one from the Open Quantum Materials Database"}, "ground_state": {"method": "r²SCAN", "program": "our DFT code", "energy_above_hull_meV_per_atom": 0, "magnetic_order": "none"}, "notes_on_the_results": {"notes": ["Those differ slightly, which adds to the error of any difference between the runs, and can by itself fail a check.", "VASP then ran DD-RSH-CAM on two of the defect's structures and on the perfect cell, with the atoms held. Those are the states that were stable in r²SCAN or might become so, with any other spin that lay lowest in PBEsol but that neither of the two could hold, and the hybrid hasn't tested any other charge. The valence-band top is the perfect cell's highest level, moved by r²SCAN's step from its k-point to the true top, and the gap of 1.0 eV is DD-RSH-CAM's by our DFT code. DD-RSH-CAM's share of exact exchange falls from 100% at short range to 8% at long range, which is the inverse of the crystal's electronic permittivity, and is half way between at 0.4 Å. Where a band edge is made of d levels whose shell isn't full, DD-RSH-CAM's gap can be far too wide: by 1 to 3 eV in the monoxides from MnO to NiO (Liu et al., 2020, J. Phys.: Condens. Matter 32, 015502). In our tests it is 0.7 eV too wide in TiO₂, whose shell is empty, and in LiCoO₂, whose cobalt has no moment, it is 6.5 eV where HSE06 gives 4.2. In our tests DD-RSH-CAM gives Cu₂O its measured gap, but makes those of CuCl, CuBr and CuI 0.5 to 0.8 eV too wide.", "A carrier is widely spread in the hybrid. In so small a cell its exchange with itself and the size correction then make its level too deep, so that isn't settled.", "As the Fermi level rises through the gap, the defect's charge goes from +1 to 0. (+1/0) isn't settled, and came out 0.90 eV above the valence-band top and 0.12 eV below the conduction-band bottom. No negative state was found to be stable in the gap.", "Counting from the valence-band top, the study from r²SCAN's energies, in HSE06's gap of 1.0 eV, has (+1/0) shallow, about 0.057 eV from the conduction-band bottom by a hydrogen-like model.", "At a charge of +1, it has 5 S at 2.36 to 2.60 Å and 1 Cu at 2.43 Å. At a charge of 0, with one unpaired electron and 66% of the atoms' spin on three Nb, it has 5 S at 2.35 to 2.59 Å and 1 Cu at 2.41 Å.", "At a charge of 0 a carrier has a wide orbital, which in so small a cell gains up to 0.14 eV too much by exchange with itself, so it may be bound that much less."], "on_the_method": {"known_error": "This sort of defect wasn't checked systematically, but donors' levels deeper than 0.1 eV were 0.4 eV from measured ones on average, and anion vacancies' 0.2 eV."}}, "run_times": {"this_property": ["Our DFT code, r²SCAN DFPT permittivity and Born charges with their ground state (20 atoms, 96 k-points, 420-point k-mesh for the density and further k-points of its own for the field's response): 3.9 min on 16 vCPUs (Intel Xeon).", "Our DFT code, RPA@r²SCAN dielectric matrix at one q-point with its ground state (20 atoms, 3 k-points, 1,667 empty bands, 150 eV screening cutoff): 33 s on 16 vCPUs (AMD EPYC).", "Our DFT code, DD-RSH-CAM single point (20 atoms, 48 k-points): 74 s on 32 vCPUs (AMD EPYC).", "Our DFT code, DD-RSH-CAM's screened stand-in single point with band energies (20 atoms, 48 k-points, bands at 3 k-points): 5.6 min on 32 vCPUs (Intel Xeon).", "Our DFT code, r²SCAN single point (20 atoms, 24 k-points): 18 s on 4 vCPUs (Intel Xeon).", "Our DFT code, HSE06 single point with band energies (20 atoms, 48 k-points, bands at 3 k-points): 2.5 min on 32 vCPUs (Intel Xeon).", "Our DFT code, r²SCAN single point with band energies (20 atoms, 48 k-points, bands at 4 k-points): 21 s on 4 vCPUs (Intel Xeon).", "Our DFT code, r²SCAN DFPT permittivity and Born charges with their ground state (20 atoms, 24 k-points): 5.8 min on 16 vCPUs (Intel Xeon).", "Our DFT code, r²SCAN DFPT Γ-point phonons with their ground state (20 atoms, 24 k-points): 45 min on 16 vCPUs (Intel Xeon).", "pydefect, finite-size charge corrections, 11 runs: 2 to 4 s each on 4 vCPUs, summing to 24 s.", "Its runs, timed or not, include those on the perfect crystal, and the semilocal search for the defect's structures."]}}